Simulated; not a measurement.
{"formula": "LaAg3S3", "space_group": "R-3", "property": "orbital make-up of the electronic states", "method": {"name": "r²SCAN, with Löwdin's projections of the states", "program": "our DFT code", "known_error": "In our tests on 61 crystals, our DFT code and VASP agreed within 0.05 eV on a centre and 1 point on a share nine times in ten, but another choice of orbitals often changes a share by 10 to 60% of itself, and typically moves a centre by 0.1 eV, or by 0.3 for an early metal's d and 0.7 for a metal's p."}, "notes": ["Our DFT code projects the states on free atoms' orbitals, made orthogonal by Löwdin's method, and our own script averages over energy, so counts and shares are approximate.", "A shell's centre is the mean energy of the middle 80% of its filled states, over all its element's atoms, and its marks are the means around their 10% and 90% points. Its count includes its share of the bonds, so a formally empty shell has one too.", "Energies are from the valence-band top, and states are counted down to −12 eV, or −17 for La 5d and S 3p. A shell may have gaps between its marks, so its centre is a mean and needn't be a level. Weight in a distant band can pull a mark far out, and the centre too.", "The shares of the highest filled and the lowest empty state are means over any states that are degenerate with them. Those within 0.3 eV can differ, since a flatter band nearby can outweigh that state.", "The d shell of La is wide enough to take in part of the neighbours' states, so its weight in the filled states can be too high.", "The f shell of La is empty in the free atom, so its count is mixed in from other states, and its weight in the filled states depends much on the projection.", "The remaining notes are on the crystal's structure and ground state.", "r²SCAN puts Cu's and Ag's filled d levels too high, so such a compound's gap is typically 0.6 to 1.1 eV too narrow, and can close."], "caution": "Some of these results are doubtful; see the notes after them.", "structure": {"cell": {"a": 7.349, "c": 20.6}, "sites": [["Ag", "18f", 0.0022, 0.3215, 0.1234], ["La", "6c", 0, 0, 0.3337], ["S", "18f", 0.0016, 0.348, 0.9212]], "relaxed_in": "r²SCAN", "starting_structure": "a calculated one from the Alexandria database"}, "values": {"filled_shells": {"Ag 4d": {"electrons_per_atom": 9.8, "centre_eV": -3.26, "lower_mark_eV": -4.4, "upper_mark_eV": -1.4}, "La 5d": {"electrons_per_atom": 1.9, "centre_eV": null, "lower_mark_eV": null, "upper_mark_eV": -0.8}, "La 4f": {"electrons_per_atom": 0.2, "centre_eV": -1.21, "lower_mark_eV": -4.0, "upper_mark_eV": -0.2}, "S 3p": {"electrons_per_atom": 4.9, "centre_eV": -2.54, "lower_mark_eV": -4.6, "upper_mark_eV": -0.4}}, "shares_within_0.3_eV_of_the_valence_band_top_percent": {"S 3p": 63, "Ag 4d": 28, "La 4f": 3, "La 5d": 2, "the rest": 3}, "shares_within_0.3_eV_of_the_conduction_band_bottom_percent": {"S 3p": 11, "La 5d": 4, "La 4f": 2, "the rest": 83}, "shares_of_the_highest_filled_state_percent": {"S 3p": 65, "Ag 4d": 25, "La 4f": 7, "La 5d": 1, "the rest": 2}, "shares_of_the_lowest_empty_state_percent": {"S 3p": 7, "La 5d": 3, "the rest": 89}}, "ground_state": {"method": "r²SCAN", "program": "our DFT code", "energy_above_hull_meV_per_atom": 37, "magnetic_order": "none"}, "notes_on_the_results": {"notes": ["Part of La 5d lies far down, among the s bands, which pull its lower mark down to −11.6 eV, and can pull its centre too, which comes out at −3.52 eV, so neither is given as a value.", "The rest of the states lies in shells that aren't named, such as most elements' outer s, or in no orbital, as between the atoms. At the conduction-band bottom it is so large that the named shells are a poor description. Most metals' empty p shells aren't projected on, so their neighbours' counts and shares take in part of that weight."]}, "run_times": {"this_property": ["Our DFT code, r²SCAN single point with density of states (14 atoms, 4×4×4 k-mesh, 9×9×9 k-mesh for the density of states): 24 s on 16 vCPUs (AMD EPYC)."]}}